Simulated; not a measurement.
{"formula": "HfFeIrAl", "space_group": "F-43m", "property": "Pockels effect", "method": {"name": "r²SCAN perturbation theory for χ⁽²⁾, the Raman tensors, the Born charges and the vibrations at Γ, in a clamped cell at 0 K and at low optical frequency", "program": "The DFT code, with our own scripts for combining those by Veithen, Gonze and Ghosez's formula", "known_error": "The error of these figures isn't known, since our tests against measurement counted no such run."}, "notes": ["A direction in square brackets is a lattice vector's.", "The values leave out spin–orbit coupling.", "The remaining notes are on the crystal's structure and ground state.", "r²SCAN puts the magnetic metals Cr, Fe and Co too low in energy beside many of their compounds, so one that has been made can seem unstable, most of all where that element is among its competing phases.", "In an intermetallic compound, boride, carbide or silicide of a transition metal, the gap in r²SCAN can be too wide as well as too narrow."], "caution": "Some of these results are doubtful; see the notes after them.", "structure": {"cell": {"a": 6.146}, "sites": [["Hf", "4a", 0, 0, 0], ["Fe", "4c", 0.25, 0.25, 0.25], ["Ir", "4d", 0.75, 0.75, 0.75], ["Al", "4b", 0.5, 0.5, 0.5]], "relaxed_in": "r²SCAN", "starting_structure": "a calculated one from the Open Quantum Materials Database"}, "values": {"largest_r_pm_per_V": null, "largest_n3r_pm_per_V": null, "largest_n3r_over_the_permittivity_along_the_field_pm_per_V": null}, "ground_state": {"method": "r²SCAN", "program": "dft", "energy_above_hull_meV_per_atom": 50, "magnetic_order": "none"}, "notes_on_the_results": {"notes": ["This run failed a check, so its figures are only in these notes, as calculated, and aren't given as values. In r²SCAN the least direct gap is only 0.56 eV, under our limit of 0.7 eV, below which a response of third order depends strongly on the gap, and may not be converged.", "The electrons' response keeps r²SCAN's own gap, which is about 0.5 eV on its k-mesh, though a mesh can miss the band edges. The cell is clamped, as above its acoustic resonances, so the part that a piezoelectric strain adds is left out.", "r in pm/V, with its electrons' and its ions' parts in brackets, and x, y and z along a, b and c: r₄₁ = 0.00 (0.00, 0.00), and symmetry gives the rest.", "The largest coefficient for any polarisation of the light and direction of the field is 0.00 pm/V, for light polarised along [111] and a field along [111]. The clamped permittivity along that field is 41.3.", "Of that coefficient, taken as positive, the electrons give 0.00 pm/V and the ions 0.00. The ions' largest parts come from the vibrations at 186 cm⁻¹ (+0.07 pm/V, with its kinetic energy 51% on Hf and 49% on Ir) and 239 cm⁻¹ (−0.07 pm/V, with 81% on Fe).", "The electrons' refractive index n at low frequency is 5.366. A field E changes the refractive index n by −n³rE/2.", "The product n³r reaches 0.03 pm/V, for about the same light and field as r.", "The ratio of n³r to the clamped permittivity along the field reaches 0.00 pm/V, for about the same light and field as r."]}, "run_times": {"this_property": ["r²SCAN DFPT Raman tensors and χ⁽²⁾ with their ground state (4 atoms, 6×6×6 k-mesh, 14×14×14 k-mesh for the density and further k-points of its own for the field's response): 9.9 min on 16 vCPUs (AMD EPYC).", "r²SCAN DFPT Γ-point phonons, permittivity and Born charges with their ground state (4 atoms, 9×9×9 k-mesh, 19×19×19 k-mesh for the density and further k-points of its own for the field's response): 2.3 min on 4 vCPUs (AMD EPYC).", "Together these used 2.8 vCPU-hours."]}}